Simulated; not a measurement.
{"property": "formation energy and charge levels of a defect in a 2D semiconductor or insulator", "host": "monolayer WTe₂ (2H)", "formula": "WTe2", "defect": "Fe on a site of W", "symbol": "Fe_W", "series": ["Atoms on a site of W, in monolayer WTe₂, with what is put in changing", "Monolayers with Fe on the site of a cation, with the host changing"], "method": "Plane-wave PAW DFT in our DFT code, on a free-standing monolayer that repeats only in its plane, with no symmetry and no vibrations. r²SCAN+rVV10 made 75 rough relaxations in a cell of 36 sites at one k-point, from different sites, remade bonds, random moves and net spins, and from the lowest neutral shapes among 120 relaxations in a learned potential. The search had no starts from the learned potential PET-MAD. In 3,051 other cases its starts gave a neutral form over 0.1 eV (4% of a typical gap) below the other first starts' in 1.0%, and such a form of another defect in 2.4%. That test covered only neutral states. r²SCAN+rVV10 relaxed the lowest few at each charge in the main cell of 108 sites at Γ, and HSE06, which has no dispersion here, relaxed the lowest few of those, and each charge's shape at the next. r²SCAN+rVV10 also tried HSE06's lowest. rev-vdW-DF2 relaxed only r²SCAN+rVV10's lowest, or failing that HSE06's. Each of these three functionals has its own lattice, which is held. Forces were brought under 0.025 eV/Å. The charges from −2 to +2 were tried. The screened hybrid is a single point on HSE06's structure. It is r²SCAN with a share of exact exchange that follows the sheet's calculated screening, from 5% at short range to 100% at long range. Spin–orbit coupling is only in the values that name it, which are single points with any moment along the normal. Each listed charge's lowest state in the main cell was tested by our DFT code's search for lower electronic states. A charged cell is corrected to a lone defect by our own form of the dielectric-slab correction (after Komsa and others, Phys. Rev. X 4, 031044), with r²SCAN+rVV10's static polarisabilities and the far atoms' potentials.", "lab_check_and_known_error": "This kind missed its lab check for levels, sites and ionisation energies, and passed it for the type of doping. The levels were measured by tunnelling in Mo and W dichalcogenides on substrates, while these sheets are free, and are themselves uncertain by 0.1 to 0.35 eV. With spin–orbit shifts added, HSE06's one-electron levels missed 21 measured depths by 0.30 eV on average (14% of the gap, against a mark of 10%), mostly by being shallower, and ordered 87% of clearly different pairs rightly. Its charge transition levels missed 12 by 0.29 eV (15%), the screened hybrid's by 0.27 (14%), and both ordered only 55% rightly. HSE06 had the measured type of doping in 24 of 26 cases, and the site, shape or spin in 10 of 14, some of them measured on thicker crystals, and two hosts' ionisation energies missed by 3% on average. Before doubtful measurements were set aside those were 25 of 29, 10 of 15 and, for three hosts, 6%. No formation energy was checked against a measurement. In r²SCAN+rVV10, and mostly in Mo and W dichalcogenides, a cell about twice as large moved formation energies and levels by 0.02 eV on average (under 1% of the mean energy or gap), though a shallow carrier's can move by 0.2. In that functional VASP repeated 49 formation energies to 0.02 eV on average (0.7% of their mean size), and 99 levels to under 0.01 eV (0.3% of the gap). In 59 cases from across this kind, a search with three times the starts found an HSE06 state that was over 0.1 eV lower (4% of a typical gap) at 10 of 195 charges, by up to 0.85 eV, though at none in a Mo or W dichalcogenide.", "definitions": "A defect counts as named while its guests stay near their sites and no other atom leaves its own by most of a bond. Other defects of the same atoms, such as swaps, weren't searched in full. Charge transition levels are thermodynamic, between the lowest shapes and spins found at each charge, and include the weakly screened energy of charging a sheet in vacuum. Of the band gaps, only the screened hybrid's and G₀W₀'s have that energy too, so a level just beyond another method's edge (a negative depth) can be inside a free sheet's gap. The screened hybrid's depths can be a few tenths of an eV too large, as its gap is mostly wider than G₀W₀'s and lacks spin–orbit coupling. A substrate or a dielectric would narrow the gap, and make donors and acceptors shallower. A carrier spreads over the cell if its mean weight on the outer half of the atoms is over 60% of that on all. A charge that is only such a carrier isn't counted, and a method that doesn't hold a charge has no value for its levels. A defect that is positive at mid-gap acts as a donor, and one that is negative as an acceptor, while a neutral one may still be a deep trap. There two charges are given where a level lies within 0.1 eV, and a neutral defect's spread carrier counts as given up. The screening length is 2π times the in-plane polarisability. One-electron levels are Kohn–Sham eigenvalues above that method's valence band, aligned by the far atoms with no charge correction. They're among the ten bands on either side of the last filled one, less those that spread over the cell. Without spin or spin–orbit coupling each holds two electrons. HSE06's solid reservoirs have r²SCAN+rVV10's cells, which are scaled to its own minimum unless they hold layers, chains or molecules. In a limit that is rich in one of the host's elements, the monolayer sets the other's, and no further compound is considered. A method in which the monolayer is unstable against its elements has no such limits. Heights count from the bent sheet, and nearest atoms are in Å from the defect's middle, with z along the normal. Moments are Hirshfeld's. A small v is a vacancy.", "notes": ["This semiconducting 2H form of WTe₂ is metastable. In r²SCAN+rVV10 the 1T′ monolayer is 0.12 eV lower for each formula unit.", "The functionals differ over magnetic metals, and HSE06 suits them least, so formation energies from metallic Fe are less sure, though the levels don't rest on that. In HSE06, r²SCAN+rVV10 and rev-vdW-DF2 that metal has 2.9, 2.6 and 2.1 μB, and a cohesion of 3.3, 4.9 and 5.0 eV an atom.", "Fe_W(+2) has opposed moments in HSE06, which favours them, so it may be a broken-symmetry stand-in for the true spin state. Its largest moment is 2.9 μB there, and 2.1 in r²SCAN+rVV10.", "Fe_W(+2) ended with other moments in rev-vdW-DF2 than it started with.", "Fe_W(+1) has opposed moments in HSE06, which favours them, so it may be a broken-symmetry stand-in for the true spin state. Its largest moment is 2.6 μB there, and 2.0 in r²SCAN+rVV10.", "Fe_W(+1) ended with other moments in rev-vdW-DF2 than it started with.", "Fe_W(0) has opposed moments in HSE06, which favours them, so it may be a broken-symmetry stand-in for the true spin state. Its largest moment is 2.9 μB there, and 2.1 in r²SCAN+rVV10.", "Fe_W(0) ended with other moments in rev-vdW-DF2 than it started with.", "Fe_W(-1) has its Fe 0.00 Å from the site in r²SCAN+rVV10, from which rev-vdW-DF2 starts, against HSE06's 0.18.", "Fe_W(-2) has opposed moments in HSE06, which favours them, so it may be a broken-symmetry stand-in for the true spin state. Its largest moment is 3.5 μB there, and 2.9 in r²SCAN+rVV10."], "host_values": {"lattice_constants_Å": {"HSE06": [3.52], "r²SCAN+rVV10": [3.538], "rev-vdW-DF2": [3.541]}, "bonds_in_HSE06_Å": {"W–Te": [2.71]}, "band_gap_eV": {"HSE06": 1.53, "screened hybrid": 1.9, "r²SCAN+rVV10": 1.18, "rev-vdW-DF2": 1.1, "r²SCAN+rVV10 with spin–orbit coupling": 0.86, "G₀W₀ from r²SCAN, on HSE06's structure": 1.71}, "valence_band_from_the_vacuum_eV": {"HSE06": -5.0, "screened hybrid": -5.2, "r²SCAN+rVV10": -4.88, "rev-vdW-DF2": -4.9, "r²SCAN+rVV10 with spin–orbit coupling": -4.59}, "static_screening_length_in_r²SCAN+rVV10_Å": 61.4, "carriers_trapped_by_the_perfect_sheet": {"about": "In the same cells and methods, the sheet with no defect was searched for a pair of holes or of electrons that traps itself, from joined atoms and broken bonds, and in HSE06 for a single carrier, from a few distortions. A positive depth means that they are lower trapped than in the band, and a negative one that the state is metastable. No barrier to trapping was calculated, and none of this was checked against a measurement.", "states": [{"carriers": "an electron", "structure_in_HSE06": "No bond is made or broken. The largest moment is 0.49 μB, on W.", "transition": "(0/-1)", "below_the_conduction_band_eV": {"HSE06": -0.28, "screened hybrid": -0.08}}]}, "formation_energy_eV_per_formula_unit": {"HSE06": -0.39, "r²SCAN+rVV10": 0.01, "rev-vdW-DF2": 0.06}}, "formation_energy_when_neutral_eV": {"from bcc Fe and bcc W": {"HSE06": 1.75, "r²SCAN+rVV10": 1.35, "rev-vdW-DF2": 1.0}, "on the two limits": "They are lower bounds, since a guest's own compounds with the host's elements may form first, which can raise them by several eV.", "W-rich, with Fe from bcc Fe": {"HSE06": 1.75}, "Te-rich, with Fe from bcc Fe": {"HSE06": 1.36}}, "charge_with_the_Fermi_level_at_mid_gap": {"HSE06": "0", "screened hybrid": "0", "r²SCAN+rVV10": "0", "rev-vdW-DF2": "0"}, "charges_stable_within_the_gap": {"HSE06": [1, 0, -1], "screened hybrid": [1, 0, -1]}, "charge_transition_levels": [{"transition": "(+2/+1)", "from_the_vacuum_eV": {"HSE06": -5.44, "screened hybrid": -5.36, "r²SCAN+rVV10": -5.41, "rev-vdW-DF2": -5.44, "r²SCAN+rVV10 with spin–orbit coupling": -5.36}, "above_the_valence_band_eV": {"HSE06": -0.44, "screened hybrid": -0.16, "r²SCAN+rVV10": -0.54, "rev-vdW-DF2": -0.54, "r²SCAN+rVV10 with spin–orbit coupling": -0.77}, "below_the_conduction_band_eV": {"HSE06": 1.97, "screened hybrid": 2.06, "r²SCAN+rVV10": 1.71, "rev-vdW-DF2": 1.64, "r²SCAN+rVV10 with spin–orbit coupling": 1.62}}, {"transition": "(+1/0)", "from_the_vacuum_eV": {"HSE06": -4.7, "screened hybrid": -4.78, "r²SCAN+rVV10": -4.78, "rev-vdW-DF2": -4.72, "r²SCAN+rVV10 with spin–orbit coupling": -4.73}, "above_the_valence_band_eV": {"HSE06": 0.29, "screened hybrid": 0.42, "r²SCAN+rVV10": 0.1, "rev-vdW-DF2": 0.18, "r²SCAN+rVV10 with spin–orbit coupling": -0.14}, "below_the_conduction_band_eV": {"HSE06": 1.23, "screened hybrid": 1.48, "r²SCAN+rVV10": 1.07, "rev-vdW-DF2": 0.92, "r²SCAN+rVV10 with spin–orbit coupling": 1.0}}, {"transition": "(0/-1)", "from_the_vacuum_eV": {"HSE06": -4.09, "screened hybrid": -3.9, "r²SCAN+rVV10": -4.04, "rev-vdW-DF2": -3.98, "r²SCAN+rVV10 with spin–orbit coupling": -3.99}, "above_the_valence_band_eV": {"HSE06": 0.91, "screened hybrid": 1.3, "r²SCAN+rVV10": 0.83, "rev-vdW-DF2": 0.91, "r²SCAN+rVV10 with spin–orbit coupling": 0.6}, "below_the_conduction_band_eV": {"HSE06": 0.62, "screened hybrid": 0.6, "r²SCAN+rVV10": 0.34, "rev-vdW-DF2": 0.18, "r²SCAN+rVV10 with spin–orbit coupling": 0.26}}, {"transition": "(-1/-2)", "from_the_vacuum_eV": {"HSE06": -3.32, "screened hybrid": -3.21, "r²SCAN+rVV10": -3.13, "rev-vdW-DF2": -2.95, "r²SCAN+rVV10 with spin–orbit coupling": -3.12}, "above_the_valence_band_eV": {"HSE06": 1.67, "screened hybrid": 1.99, "r²SCAN+rVV10": 1.75, "rev-vdW-DF2": 1.95, "r²SCAN+rVV10 with spin–orbit coupling": 1.47}, "below_the_conduction_band_eV": {"HSE06": -0.15, "screened hybrid": -0.09, "r²SCAN+rVV10": -0.57, "rev-vdW-DF2": -0.85, "r²SCAN+rVV10 with spin–orbit coupling": -0.61}, "notes_on_the_results": {"caution": ["In HSE06 and the screened hybrid the perfect sheet's own level for trapped electrons is deeper than this one or within 0.2 eV of it, so in this step the defect holds them little better, if at all."]}}], "agreement_of_the_methods": "HSE06, r²SCAN+rVV10 and rev-vdW-DF2 agree on the sign of the formation energy from the elements, and span 0.75 eV, or 43% of the largest. HSE06, screened hybrid, r²SCAN+rVV10 and rev-vdW-DF2 agree on its charge at mid-gap. From the vacuum, the 4 functionals' (+2/+1) levels span 0.08 eV, or 5% of HSE06's gap. From the vacuum, the 4 functionals' (+1/0) levels span 0.08 eV, or 5% of HSE06's gap. From the vacuum, the 4 functionals' (0/-1) levels span 0.19 eV, or 12% of HSE06's gap. From the vacuum, the 4 functionals' (-1/-2) levels span 0.37 eV, or 24% of HSE06's gap.", "states": [{"charge": 2, "method": "HSE06", "net_spin_μB": 0, "structure": "One Fe lies on a site of W, with 6 Te at 2.65 Å.", "largest_moments_μB": ["Fe 2.92", "W -0.30", "W -0.30", "W -0.30", "W -0.30", "W -0.30", "W -0.30"], "Bader_charges_e": ["Fe +0.52"], "one_electron_levels_in_the_gap_eV": {"HSE06": ["0.66: up, empty, 69% on W, 28% on Te", "0.72 (×4): up, empty, 55% on Te, 38% on W, 8% on Fe", "1.29: down, empty, 80% on W, 20% on Te", "1.44: down, empty, 58% on W, 29% on Fe, 12% on Te", "1.47: down, empty, 54% on Fe, 24% on W, 21% on Te", "1.51 (×2): down, empty, 44% on W, 28% on Te, 28% on Fe"], "r²SCAN+rVV10 with spin–orbit coupling": ["0.08 (×2): empty", "0.29: empty", "0.39: empty", "0.51 (×2): empty", "0.60: empty", "0.66: empty"]}, "charge_correction_eV": 2.61, "nearest_atoms": ["Fe 0.00 0.00 0.00", "Te 1.77 -1.03 1.68", "Te 1.77 -1.03 -1.68", "Te 0.01 2.04 1.69", "Te 0.01 2.04 -1.69", "Te -1.77 -1.03 1.68", "Te -1.77 -1.03 -1.69", "W -1.83 3.15 0.00", "W -3.64 0.01 0.00", "W 1.84 3.15 0.00", "W -1.80 -3.17 0.00", "W 1.81 -3.18 0.00", "W 3.66 0.01 0.00"], "next_states_found": [{"higher_by_eV": {"HSE06": 0.16}, "net_spin_μB": 2, "structure": "One Fe lies 0.18 Å sideways from a site of W, with 6 Te at 2.61 (×2) and 2.68 (×4) Å and 2 W at 3.47 Å. Its moments are opposed (a broken-symmetry state), so this isn't a true gap between multiplets."}, {"higher_by_eV": {"HSE06": 0.39}, "net_spin_μB": 4, "structure": "One Fe lies 0.20 Å sideways from a site of W, with 6 Te at 2.63 (×4) and 2.71 (×2) Å and 2 W at 3.46 Å."}]}, {"charge": 1, "method": "HSE06", "net_spin_μB": 1, "structure": "One Fe lies 0.13 Å sideways from a site of W, with 6 Te at 2.61 (×2) and 2.67 (×4) Å and 2 W at 3.52 Å.", "largest_moments_μB": ["Fe 2.63", "W 0.35", "W 0.35", "W -0.35", "W -0.35", "W -0.31", "W -0.31"], "Bader_charges_e": ["Fe +0.49"], "one_electron_levels_in_the_gap_eV": {"HSE06": ["0.06: up, filled, 67% on W, 30% on Te", "0.86 (×2): up, empty, 64% on W, 32% on Te", "1.04: up, empty, 77% on Te, 12% on Fe, 11% on W", "1.09: up, empty, 72% on Te, 16% on Fe, 12% on W", "0.92: down, empty, 63% on W, 27% on Te, 10% on Fe"], "r²SCAN+rVV10 with spin–orbit coupling": ["0.18: empty", "0.35: empty", "0.51: empty", "0.65 (×2): empty", "0.75: empty"]}, "charge_correction_eV": 0.66, "nearest_atoms": ["Fe 0.00 0.00 0.00", "Te -1.69 -0.97 1.73", "Te -1.69 -0.97 -1.73", "Te 0.14 2.08 1.66", "Te 0.14 2.08 -1.66", "Te 1.87 -0.91 1.66", "Te 1.87 -0.91 -1.66", "W -1.72 -3.08 0.00", "W -3.53 0.06 0.00", "W 1.92 -3.08 0.00", "W -1.71 3.21 0.00", "W 3.79 0.10 0.00", "W 1.98 3.24 0.00"], "next_states_found": [{"higher_by_eV": {"HSE06": 0.17}, "net_spin_μB": 3, "structure": "One Fe lies 0.20 Å sideways from a site of W, with 6 Te at 2.62 (×4) and 2.71 (×2) Å and 2 W at 3.45 Å."}, {"higher_by_eV": {"HSE06": 0.44}, "net_spin_μB": 5, "structure": "One Fe lies 0.12 Å sideways from a site of W, with 6 Te at 2.64 (×4) and 2.71 (×2) Å."}]}, {"charge": 0, "method": "HSE06", "net_spin_μB": 2, "structure": "One Fe lies 0.15 Å sideways from a site of W, with 6 Te at 2.62 (×4) and 2.65 (×2) Å and 2 W at 3.50 Å.", "largest_moments_μB": ["Fe 2.86", "W -0.26", "W -0.26", "W 0.11", "W 0.11", "Te -0.10", "Te -0.10"], "Bader_charges_e": ["Fe +0.52"], "one_electron_levels_in_the_gap_eV": {"HSE06": ["0.20: up, filled, 67% on W, 30% on Te", "0.24: up, filled, 66% on W, 32% on Te", "0.92: up, empty, 74% on Te, 14% on Fe, 12% on W", "0.97: up, empty, 60% on W, 36% on Te", "1.03: up, empty, 78% on Te, 11% on Fe, 11% on W", "0.11: down, filled, 67% on W, 27% on Te, 6% on Fe", "1.50: down, empty, 50% on W, 31% on Fe, 19% on Te"], "r²SCAN+rVV10 with spin–orbit coupling": ["0.07: filled", "0.43: empty", "0.64: empty", "0.74 (×2): empty"]}, "nearest_atoms": ["Fe 0.00 0.00 0.00", "Te 0.00 2.10 1.63", "Te 0.00 2.10 -1.63", "Te 1.80 -0.85 1.71", "Te 1.80 -0.85 -1.71", "Te -1.80 -0.85 1.71", "Te -1.80 -0.85 -1.71", "W -1.88 -2.95 0.00", "W 1.88 -2.95 0.00", "W -1.89 3.25 0.00", "W 1.89 3.25 0.00", "W 3.63 0.24 0.00", "W -3.63 0.24 0.00"], "next_states_found": [{"higher_by_eV": {"HSE06": 0.17}, "net_spin_μB": 4, "structure": "One Fe lies 0.18 Å sideways from a site of W, with 6 Te at 2.58 (×2) and 2.68 (×4) Å and 2 W at 3.43 Å."}]}, {"charge": -1, "method": "HSE06", "net_spin_μB": 3, "structure": "One Fe lies 0.18 Å sideways from a site of W, with 6 Te at 2.66 (×2) and 2.69 (×4) Å and 2 W at 3.44 Å.", "largest_moments_μB": ["Fe 3.26", "W -0.30", "W -0.30", "Te -0.14", "Te -0.14", "W 0.12", "W 0.11"], "Bader_charges_e": ["Fe +0.69"], "one_electron_levels_in_the_gap_eV": {"HSE06": ["0.32 (×2): up, filled, 66% on W, 32% on Te", "0.41: up, filled, 76% on Te, 14% on W, 10% on Fe", "1.08: up, empty, 79% on Te, 11% on W, 10% on Fe", "1.14: up, empty, 59% on W, 37% on Te", "0.15: down, filled, 63% on W, 28% on Te, 9% on Fe", "0.18: down, filled, 66% on W, 28% on Te, 6% on Fe"], "r²SCAN+rVV10 with spin–orbit coupling": ["0.04: filled", "0.13: filled", "0.32: filled", "0.77: empty", "0.81 (×2): empty"]}, "charge_correction_eV": 0.66, "nearest_atoms": ["Fe 0.00 0.00 0.00", "Te 0.01 2.11 1.62", "Te 0.01 2.10 -1.62", "Te 1.86 -0.82 1.77", "Te -1.85 -0.82 -1.77", "Te 1.86 -0.82 -1.77", "Te -1.85 -0.82 1.77", "W -1.89 -2.87 0.00", "W 1.90 -2.87 0.00", "W -1.89 3.28 0.00", "W 1.90 3.28 0.00", "W -3.64 0.26 0.00", "W 3.65 0.26 0.00", "Te 0.00 -3.81 1.74", "Te 0.00 -3.81 -1.74"], "next_states_found": [{"higher_by_eV": {"HSE06": 0.05}, "net_spin_μB": 3, "structure": "One Fe lies on a site of W, with 6 Te at 2.63 Å."}, {"higher_by_eV": {"HSE06": 0.1}, "net_spin_μB": 1, "structure": "One Fe lies 0.26 Å sideways from a site of W, with 6 Te at 2.57 (×2), 2.64 (×2) and 2.70 (×2) Å and 2 W at 3.37 and 3.50 Å. Its moments are opposed (a broken-symmetry state), so this isn't a true gap between multiplets."}]}, {"charge": -2, "method": "HSE06", "net_spin_μB": 4, "structure": "One Fe lies 0.13 Å sideways from a site of W, with 6 Te at 2.72 (×4) and 2.75 (×2) Å and 1 W at 3.53 Å.", "largest_moments_μB": ["Fe 3.54", "W -0.38", "W -0.38", "Te 0.14", "Te 0.14", "Te 0.11", "Te 0.11"], "Bader_charges_e": ["Fe +0.85"], "one_electron_levels_in_the_gap_eV": {"HSE06": ["0.45: up, filled, 64% on W, 34% on Te", "0.50 (×2): up, filled, 54% on Te, 40% on W, 6% on Fe", "0.60: up, filled, 80% on Te, 12% on W, 8% on Fe", "1.21: up, empty, 62% on W, 36% on Te", "0.11: down, filled, 60% on W, 30% on Te, 10% on Fe", "0.28: down, filled, 65% on W, 28% on Te, 7% on Fe", "0.31: down, filled, 60% on W, 28% on Te, 12% on Fe"], "r²SCAN+rVV10 with spin–orbit coupling": ["0.19 (×2): filled", "0.24: filled", "0.41: filled", "0.50: filled", "0.77: empty"]}, "charge_correction_eV": 2.71, "nearest_atoms": ["Fe 0.00 0.00 0.00", "Te 1.86 -1.07 1.72", "Te 1.86 -1.07 -1.72", "Te 0.14 2.05 -1.78", "Te -1.71 -1.15 -1.78", "Te 0.14 2.05 1.78", "Te -1.71 -1.15 1.78", "W -1.61 3.14 0.00", "W -3.52 -0.18 0.00", "W 3.73 -0.01 0.00", "W 1.88 -3.23 0.00", "W 1.96 3.06 0.00", "W -1.67 -3.23 0.00"], "next_states_found": [{"higher_by_eV": {"HSE06": 0.03}, "net_spin_μB": 4, "structure": "One Fe lies 0.07 Å sideways from a site of W, with 6 Te at 2.64 (×2) and 2.70 (×4) Å."}, {"higher_by_eV": {"HSE06": 0.11}, "net_spin_μB": 6, "structure": "One Fe lies 0.19 Å sideways from a site of W, with 6 Te at 2.66 (×2) and 2.78 (×4) Å and 2 W at 3.45 Å."}]}], "lowest_neutral_shapes_of_the_search": [{"method": "r²SCAN+rVV10, roughly, in the small cell", "above_the_lowest_eV": 0.0, "net_spin_μB": 2, "structure": "One Fe lies 0.13 Å sideways from a site of W, with 6 Te at 2.60 (×4) and 2.65 (×2) Å and 2 W at 3.45 and 3.52 Å."}, {"method": "r²SCAN+rVV10, roughly, in the small cell", "above_the_lowest_eV": 0.8, "net_spin_μB": 6, "structure": "One Fe lies 0.32 Å sideways from a site of W, with 6 Te at 2.61 (×4) and 2.92 (×2) Å and 2 W at 3.35 Å."}], "run_times": ["r²SCAN+rVV10 single point in our DFT code (36 atoms): 15 s on 4 vCPUs (AMD EPYC).", "r²SCAN+rVV10 rough relaxations of the search, up to eight in turn, in our DFT code, 20 runs (36 atoms): 59 to 2,120 s each on 4 vCPUs (AMD EPYC 9755).", "relaxations with a learned potential, and not DFT (36 atoms): 2 s on one shared H100.", "r²SCAN+rVV10 single point in our DFT code, 7 runs (108 atoms): 69 to 344 s each on 16 vCPUs (AMD EPYC, AMD EPYC 9755, Intel Xeon 6975P-C).", "r²SCAN+rVV10 relaxation in our DFT code, 19 runs (108 atoms): 353 to 753 s each on 16 vCPUs (AMD EPYC 9755, Intel Xeon 6975P-C).", "HSE06 single point in our DFT code (108 atoms): 13 s on one H100.", "HSE06 relaxation in our DFT code, 22 runs (108 atoms): 23 to 86 s each on one H100.", "HSE06 search for a lower electronic state in our DFT code, 6 runs (108 atoms): 64 to 96 s each on one H100.", "r²SCAN+rVV10 search for a lower electronic state in our DFT code, 5 runs (108 atoms): 832 to 1,204 s each on 16 vCPUs (AMD EPYC 9755, Intel Xeon 6975P-C).", "screened hybrid single point in our DFT code (108 atoms): 39 s on one H200.", "screened hybrid single point with a search for a lower electronic state in our DFT code, 5 runs (108 atoms): 170 to 216 s each on one H100.", "rev-vdW-DF2 single point in our DFT code (108 atoms): 26 s on 16 vCPUs (AMD EPYC).", "rev-vdW-DF2 relaxation with a search for a lower electronic state in our DFT code, 5 runs (108 atoms): 277 to 520 s each on 16 vCPUs (AMD EPYC 9755, Intel Xeon 6975P-C, Intel Xeon Platinum 8488C).", "r²SCAN+rVV10 spin–orbit single point in our DFT code (108 atoms): 17 s on one H200.", "r²SCAN+rVV10 spin–orbit single point with a search for a lower electronic state in our DFT code, 5 runs (108 atoms): 61 to 166 s each on one H100."]}